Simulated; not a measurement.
{"formula": "Y2GeSe", "space_group": "R-3m", "property": "optical response and colour of a metal", "method": {"name": "r²SCAN+rVV10", "program": "dft", "known_error": "In our tests on 21 metals, its reflectance near 633 nm missed the measured one by 4 percentage points in the median, but by 19 to 28 in copper, TiN and AuAl₂, and in an earlier test by 38 in VN."}, "notes": ["The spectrum is that of independent particles, without local fields or spin–orbit coupling. The free electrons' damping isn't calculated, but taken as 0.1 eV. The transitions between bands are smeared by 0.1 eV, and their lifetimes, which would smooth peaks and dips, are left out.", "A reflectance is a flat surface's at normal incidence, and the colour is that of its mirror reflection in daylight. They and ε are means over polarisations. The film is free-standing and has that mean ε, and the sunlight is AM1.5G. The sphere is far smaller than the wavelength, and a value for a range is a mean over photon energy.", "The lowest plasmon is taken as the first energy at which ε₁ rises through zero with an ε₂ under 2, or under 5 if that zero is sharp. The strongest peak of energy loss can lie far higher. Over 8 eV ε₁ often grazes zero, so the plasmon can be many eV wide, and another zero could have counted. Its energy hasn't been tested against measurement."], "structure": {"cell": {"a": 4.113, "c": 20.314}, "sites": [["Y", "6c", 0, 0, 0.2547], ["Ge", "3a", 0, 0, 0], ["Se", "3b", 0, 0, 0.5]], "relaxed_in": "r²SCAN+rVV10", "starting_structure": "a calculated one from the Alexandria database"}, "values": {"unscreened_plasma_energy_of_free_electrons_eV": 2.11, "least_unscreened_plasma_energy_over_polarisations_eV": 1.91, "polarisation_of_plasmon_and_onset": "across c", "lowest_plasmon_eV": 15.71, "interband_onset_eV": null, "reflectance_percent": {"450 nm": 33, "550 nm": 33, "633 nm": 38, "650 nm": 39}, "permittivity_at_633_nm": {"ε1": 4.8, "ε2": 10}, "interband_ε2": {"0.5 eV": 14, "0.75 eV": 12, "1 eV": 13, "1.25 eV": 13, "1.5 eV": 12, "2 eV": 10, "3 eV": 8.2, "5 eV": 7.4}, "colour_CIELAB": {"L*": 65, "a*": 4, "b*": 1, "C*": 4}, "sunlight_absorbed_by_an_opaque_piece_percent": 61, "daylight_through_a_10_nm_film_percent": 43, "width_of_hyperbolic_range_eV": 0.0, "absorption_of_a_small_sphere_in_water_um2_per_um3": {"400 to 700 nm": 15, "700 to 1350 nm": 6.3}, "mean_interband_ε2_from_800_to_2500_nm": 13}, "ground_state": {"method": "r²SCAN+rVV10", "program": "dft", "energy_above_hull_meV_per_atom": 19, "magnetic_order": "none"}, "notes_on_the_results": {"notes": ["The free electrons' plasma energy is 2.11 eV (2.2 across c and 1.9 along c). The plasmon is given for light polarised across c, where the crystal conducts best. That polarisation's ε₁ first rises through zero at 0.41 eV, but with an ε₂ of 24 that is too damped to count as a plasmon. The lowest zero that is sharp, or has little loss, is the plasmon at 15.71 eV.", "Up to 8 eV, the mean ε₂ of the transitions between bands has local peaks of 13 at 0.6 eV and 8.2 at 6.0 eV. For light polarised across c, the ε₂ of the transitions between bands is already over 1 at 0.3 eV, the lowest energy that is looked at, so no onset is given. A clear window, in which it stays under 1 just above the plasmon, is looked for only where the plasmon lies under 5 eV.", "The absorption of a small sphere of it in water has no strong, clear peak between 0.5 and 5 eV, but rises to 47 μm² per μm³ by 5 eV. The sphere's plasmon needs ε₁ near −3.5 and a small ε₂.", "From 6.05 eV to 7.22 eV, ε₁ is negative for one polarisation and positive for another. But to count as hyperbolic it has to be larger in size than ε₂ in both, and no such range is 0.05 eV wide. Within that stretch it comes nearest at 6.67 eV, where ε is −1.5 + 7.7i across c and 1.3 + 7.0i along c.", "The remaining notes are on the crystal's structure and ground state.", "The crystal lies 19 meV per atom above another structure of this formula, one built by analogy with a form of Y₂GeS, in space group I4_1/amd."]}, "run_times": {"this_property": ["r²SCAN+rVV10 single point with independent-particle optics (4 atoms, 784 k-points, 66 bands, k·p interpolation between the k-points): 34 s on 4 vCPUs (AMD EPYC)."]}}